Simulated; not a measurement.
{"formula": "Tl2SrCaCl6", "space_group": "R3", "property": "band gap", "method": {"name": "HSE06, without phonons or spin–orbit coupling, but for the values that name the coupling", "program": "dft", "known_error": "In our tests on ten halides of Tl or Pb, HSE06 without spin–orbit coupling missed the measured gap by 0.3 eV on average, either way."}, "notes": ["The change that spin–orbit coupling makes to the gap is from HSE06 made self-consistent with it.", "In our tests on five halides of Tl or Pb, HSE06's gap with the coupling was 0.4 to 1.0 eV narrower than the measured one.", "Coordinates of k are in the reciprocal axes of the conventional cell."], "structure": {"cell": {"a": 7.643, "c": 18.361}, "sites": [["Tl", "3a", 0, 0, 0], ["Tl", "3a", 0, 0, 0.5001], ["Sr", "3a", 0, 0, 0.2279], ["Ca", "3a", 0, 0, 0.7265], ["Cl", "9b", 0.0798, 0.3388, 0.7995], ["Cl", "9b", 0.0874, 0.7266, 0.3017]], "relaxed_in": "r²SCAN+rVV10", "starting_structure": "a calculated one from the Alexandria database"}, "values": {"band_gap_eV": 5.4, "gap_type": "indirect", "valence_top_at": "zone-boundary point k = (0, 0, 1.5)", "conduction_bottom_at": "zone-boundary point k = (0, 0.5, 1)", "least_direct_gap_eV": 5.48, "least_direct_gap_at": "zone-boundary point k = (0, 0.5, 1)", "band_gap_with_spin_orbit_eV": 5.08, "least_direct_gap_with_spin_orbit_eV": 5.16}, "ground_state": {"method": "r²SCAN+rVV10", "program": "dft", "energy_above_hull_meV_per_atom": 47, "band_gap_eV": 4.78, "band_gap_with_spin_orbit_eV": 4.43, "magnetic_order": "none"}, "run_times": {"this_property": ["HSE06 single point with band energies, 2 runs (10 atoms, 16 k-points, bands at 2 k-points): 16 to 23 s each on 16 vCPUs (Intel Xeon).", "HSE06+SOC single point with band energies (10 atoms, 16 k-points, bands at 2 k-points): 2.7 min on 16 vCPUs (Intel Xeon).", "Together these used 54 vCPU-minutes."]}}